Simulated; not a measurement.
{"formula": "Y3CBiN", "space_group": "P-3m1", "property": "plasma frequency and Fermi velocity", "method": {"name": "r²SCAN", "program": "The DFT code and BoltzTraP2 26.3.1", "known_error": "In our tests on 28 metals, its plasma frequencies missed the measured ones by 13% in the median and were mostly too high, most of all in the magnets Fe and FeSn, at 1.7 and 2.6 times the measured."}, "notes": ["BoltzTraP2 interpolated the bands from 724 irreducible k-points. The sums over the Fermi surface are at 300 K, without spin–orbit coupling. The plasma frequency is Drude's, unscreened. All electrons are taken to have one mean free path λ, which isn't calculated. Correlations that make electrons heavier are left out."], "values": {"plasma_frequency_eV": 3.77, "rms_fermi_velocity_1e5_m_per_s": 5.94, "resistivity_times_mean_free_path_1e-16_ohm_m2": 26.1, "lowest_plasma_frequency_eV": 0.31, "highest_plasma_frequency_eV": 4.61, "resistivity_times_mean_free_path_along_best_axis_1e-16_ohm_m2": 17.5, "resistivity_times_mean_free_path_along_worst_axis_1e-16_ohm_m2": null}, "structure": {"cell": {"a": 3.603, "c": 21.348}, "sites": [["Y", "1a", 0, 0, 0], ["Y", "1b", 0, 0, 0.5], ["Y", "2d", "1/3", "2/3", 0.1247], ["Y", "2d", "1/3", "2/3", 0.3715], ["C", "2d", "1/3", "2/3", 0.5746], ["Bi", "2c", 0, 0, 0.2426], ["N", "2d", "1/3", "2/3", 0.9327]], "relaxed_in": "r²SCAN", "starting_structure": "a calculated one from the Open Quantum Materials Database"}, "ground_state": {"method": "r²SCAN", "program": "dft", "energy_above_hull_meV_per_atom": 124, "magnetic_order": "none"}, "notes_on_the_results": {"notes": ["The plasma frequency is 4.61 eV in the ab plane and 0.31 along c, with a root mean square of 3.77. On their own k-mesh, these sums have 0.31 states per eV and atom at the Fermi level.", "The resistivity times λ is 17.5 × 10⁻¹⁶ Ω m² in the ab plane and 1700 along c, with a harmonic mean of 26.1. A product of over 999 isn't given as a value, since it is only rough, and the k-mesh's noise can make it far too low."]}, "run_times": {"this_property": ["r²SCAN single point with band energies, 7 runs (12 atoms, 242 k-points): from 11 s (bands at 320 k-points) to 31 s (bands at 724 k-points) on 16 vCPUs, summing to 2.3 min.", "BoltzTraP2, band interpolation and Boltzmann transport, 4 runs (12 atoms): from 9 s (7 bands, 48 irreducible k-points) to 15 s (7 bands, 724 irreducible k-points) on 4 vCPUs (AMD EPYC), summing to 46 s.", "Together these used 39 vCPU-minutes."]}}